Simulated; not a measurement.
{"guest": "Mo", "face": "IrSi(011)", "about": "Mo in place of Si, from the face inwards. That bears on whether it gathers at the face of a growing film of IrSi, or is buried in it. The face was cut from the crystal with a = 5.56, b = 3.29, c = 6.27 Å, with Si outermost.", "method": "Plane-wave PAW DFT in VASP 6.6.1, with its usual datasets at 450 eV. rev-vdW-DF2 made the structures, from the proposals of the learned potential PET-MAD. RPBE, BEEF-vdW and r²SCAN+rVV10 are single points on those, with all lengths scaled to each one's own lattice. The face is an ideal one, in a small cell with no other defect, and energies are electronic unless they say otherwise. The slab is Ir32Si32, 10.3 Å thick with its lowest 20 atoms held, in a cell of 0.79 nm² by 24.1 Å. Its k-mesh is 3×3 for structures and 4×4 shifted for energies, which are extrapolated from a Gaussian smearing of 0.2 eV, and have a dipole correction. The slab's runs have no spin, and each state was tested for a magnet from one start in rev-vdW-DF2. Against rev-vdW-DF2's, lengths are +0.6% in RPBE, +0.3% in BEEF-vdW, -0.5% in r²SCAN+rVV10. The guest is counted from solid Mo, and the atom that it replaces from solid Si, which needn't be in equilibrium with this compound.", "search": "One Si atom was replaced in each of 4 of its planes. At each site, PET-MAD relaxed 32 starts up to 1.5 Å off the site, and DFT the lowest one or two that stayed within 2.4 Å of it and left the other atoms on theirs. Any structure in which whole planes of the film had slid was set aside, even if lower, since these values are for the unfaulted film. The guest may be lower between the atoms, on top of the face, or where a neighbour has filled the site, none of which is sought here, and nor is any barrier.", "known_errors": ["Our check against measurements, mostly quoted ones, had only lone atoms in pure metals, with no halogen and only two on a lattice site. It added the interstitials' zero-point energies. For the deepest H's energy against the enthalpy of solution in the bulk, in 14 cases (H), rev-vdW-DF2 was off by a mean 0.11 eV (24% of their mean size), and by 21% in the changes between them, which met our mark. The first figure is 42% in RPBE, 52% in BEEF-vdW and 23% in r²SCAN+rVV10. For the face's state against the deepest, beside the enthalpy of segregation, in 15 cases (C, S, Si and H), rev-vdW-DF2 was off by a mean 0.29 eV (23% of their mean size), and by 56% in the changes between them, which missed our mark. The first figure is 25% in RPBE, 25% in BEEF-vdW and 30% in r²SCAN+rVV10. Those on a lattice site were off by 0.70 eV (50%) and 0.75 eV (79%), against measurements that we had marked beforehand as weak.", "In random samples, the differences between a case's states and tops moved by a mean 0.01 eV (1% of their mean size) and at most 0.10 eV, in 174 cases, with two more k-points each way in rev-vdW-DF2. Lone atoms' formation energies then moved by a mean 0.01 eV (1% of their mean size) and at most 0.14 eV, in 171 cases. The Bader charges' grid wasn't tested.", "Our DFT code, a second code with its own datasets, differed on the energies between states and tops by a mean 0.02 eV (1% of their mean size) and at most 0.14 eV, in 122 cases, and in r²SCAN+rVV10 by a mean 0.02 eV (1% of their mean size) and at most 0.15 eV, in 122 cases. It didn't repeat the formation energies.", "On lattice sites, a larger slab moved those differences in rev-vdW-DF2 by a mean 0.11 eV (13% of their mean size) and at most 0.53 eV, in 18 cases, and the formation energies by a mean 0.09 eV (5% of their mean size) and at most 0.59 eV, in 20 cases.", "Between the atoms, a larger slab moved those differences in rev-vdW-DF2 by a mean 0.08 eV (4% of their mean size) and at most 0.37 eV, in 9 cases, and the formation energies by a mean 0.05 eV (4% of their mean size) and at most 0.20 eV, in 9 cases.", "With three times the starts, on the same potential, 1 of 119 states and 1 of 15 tops were new or over 0.05 eV lower."], "sites": [{"site_under_the_outermost_atoms_Å": 0.0, "the_guest_lies": "in the site", "formation_energy_eV": {"rev-vdW-DF2": 2.66, "RPBE": 2.58, "BEEF-vdW": 2.6, "r²SCAN+rVV10": 2.8, "range": "0.22 eV, 8% of their mean size", "signs": "agree"}, "energy_over_that_at_4.5_Å_eV": {"rev-vdW-DF2": 0.56, "RPBE": 0.51, "BEEF-vdW": 0.33, "r²SCAN+rVV10": 0.53, "range": "0.23 eV, 48% of their mean size", "signs": "agree"}, "in_rev-vdW-DF2": {"move_off_the_site_Å": 0.44, "height_over_the_clean_face's_outermost_atoms_Å": 0.42, "nearest_neighbours_Å": {"Ir": [2.48, 2.48, 2.55, 2.62], "Si": [2.76]}, "bader_charge_e": 0.79, "largest_move_of_a_film_atom_Å": 0.13, "it_and_its_neighbours_Å": "Mo 0.00 0.00 0.42; Ir -2.16 0.55 -0.66; Ir 1.09 -1.85 -0.83; Ir -0.01 2.25 -0.78; Ir 2.33 0.60 -0.63; Si -1.21 -1.52 -1.55"}}, {"site_under_the_outermost_atoms_Å": 1.5, "the_guest_lies": "in the site", "formation_energy_eV": {"rev-vdW-DF2": 2.05, "RPBE": 2.03, "BEEF-vdW": 2.18, "r²SCAN+rVV10": 2.24, "range": "0.21 eV, 10% of their mean size", "signs": "agree"}, "energy_over_that_at_4.5_Å_eV": {"rev-vdW-DF2": -0.06, "RPBE": -0.04, "BEEF-vdW": -0.09, "r²SCAN+rVV10": -0.02, "range": "0.07 eV, of values near zero", "signs": "too near zero to tell"}, "in_rev-vdW-DF2": {"move_off_the_site_Å": 0.44, "height_over_the_clean_face's_outermost_atoms_Å": -1.58, "nearest_neighbours_Å": {"Ir": [2.44, 2.45, 2.5, 2.58, 2.58, 2.71], "Si": [2.72, 2.96]}, "bader_charge_e": 1.03, "largest_move_of_a_film_atom_Å": 0.49, "it_and_its_neighbours_Å": "Mo 0.00 0.00 -1.58; Ir 0.95 -1.96 -0.47; Ir -2.15 0.60 -0.55; Ir -0.59 -0.74 -3.90; Ir 0.00 2.44 -0.73; Ir 2.23 0.58 -0.41; Ir 0.76 1.73 -3.53; Si -1.30 -1.53 0.25; Si -2.74 -0.35 -2.64"}}, {"site_under_the_outermost_atoms_Å": 2.7, "the_guest_lies": "in the site", "formation_energy_eV": {"rev-vdW-DF2": 1.98, "RPBE": 1.93, "BEEF-vdW": 2.07, "r²SCAN+rVV10": 2.11, "range": "0.18 eV, 9% of their mean size", "signs": "agree"}, "energy_over_that_at_4.5_Å_eV": {"rev-vdW-DF2": -0.12, "RPBE": -0.14, "BEEF-vdW": -0.2, "r²SCAN+rVV10": -0.15, "range": "0.08 eV, 52% of their mean size", "signs": "agree"}, "in_rev-vdW-DF2": {"move_off_the_site_Å": 0.26, "height_over_the_clean_face's_outermost_atoms_Å": -2.42, "nearest_neighbours_Å": {"Ir": [2.4, 2.47, 2.5, 2.6, 2.62, 2.68], "Si": [2.88]}, "bader_charge_e": 1.11, "largest_move_of_a_film_atom_Å": 0.47, "it_and_its_neighbours_Å": "Mo 0.00 0.00 -2.42; Ir 0.56 0.86 -0.24; Ir -0.97 1.96 -3.56; Ir 2.16 -0.52 -3.56; Ir 0.13 -2.41 -3.38; Ir -0.74 -1.68 -0.54; Ir -2.25 -0.55 -3.76; Si 1.28 1.50 -4.52"}}, {"site_under_the_outermost_atoms_Å": 4.5, "the_guest_lies": "in the site", "formation_energy_eV": {"rev-vdW-DF2": 2.1, "RPBE": 2.07, "BEEF-vdW": 2.26, "r²SCAN+rVV10": 2.26, "range": "0.19 eV, 9% of their mean size", "signs": "agree"}, "in_rev-vdW-DF2": {"move_off_the_site_Å": 0.54, "height_over_the_clean_face's_outermost_atoms_Å": -4.49, "nearest_neighbours_Å": {"Ir": [2.43, 2.46, 2.46, 2.6, 2.67, 2.69], "Si": [2.86, 2.96]}, "bader_charge_e": 1.06, "largest_move_of_a_film_atom_Å": 0.58, "it_and_its_neighbours_Å": "Mo 0.00 0.00 -4.49; Ir -0.57 -0.74 -6.73; Ir -2.13 0.53 -3.39; Ir 1.01 -1.95 -3.38; Ir -0.10 2.43 -3.58; Ir 2.28 0.57 -3.22; Ir 0.75 1.75 -6.39; Si -1.29 -1.51 -2.44; Si -2.75 -0.33 -5.53"}}], "doubts": ["Some of these results are doubtful; see the notes after them."], "notes_on_the_results": {"doubts": ["The state at 1.5 Å has a whole plane of the film shifted sideways by 0.3 Å, so its energy may depend on the slab's size.", "The state at 2.7 Å has a whole plane of the film shifted sideways by 0.3 Å, so its energy may depend on the slab's size.", "The state at 4.5 Å has a whole plane of the film shifted sideways by 0.4 Å, so its energy may depend on the slab's size."]}, "run_times": ["rev-vdW-DF2 single points on a crystal at several volumes in VASP, 3 runs (1 to 8 atoms): 353 to 931 s each on 16 vCPUs (AMD EPYC).", "RPBE single points on a crystal at several volumes in VASP, 3 runs (1 to 8 atoms): 23 to 225 s each on 16 vCPUs (AMD EPYC).", "BEEF-vdW single points on a crystal at several volumes in VASP, 3 runs (1 to 8 atoms): 395 to 875 s each on 16 vCPUs (AMD EPYC).", "r²SCAN+rVV10 single points on a crystal at several volumes in VASP, 3 runs (1 to 8 atoms): 94 to 589 s each on 16 vCPUs (AMD EPYC).", "a search with the learned potential PET-MAD, 5 runs (64 atoms): 41 to 78 s each on 16 vCPUs (AMD EPYC, Intel Xeon).", "rev-vdW-DF2 relaxation of a slab in VASP, with the learned potential PET-MAD choosing the steps, 7 runs (64 atoms): 878 to 1,583 s each on 16 vCPUs (AMD EPYC, Intel Xeon).", "rev-vdW-DF2 single point on a slab in VASP, with Bader's charges by critic2, 5 runs (64 atoms): 407 to 722 s each on 16 vCPUs (AMD EPYC, Intel Xeon).", "RPBE, BEEF-vdW and r²SCAN+rVV10 single points on a slab in VASP, 5 runs (64 atoms): 1,464 to 2,844 s each on 16 vCPUs (AMD EPYC, Intel Xeon).", "rev-vdW-DF2 test for spin in VASP, 5 runs (64 atoms): 1,212 to 1,711 s each on 16 vCPUs (AMD EPYC)."]}